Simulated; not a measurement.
{"material": "amorphous SiO₂/largely crystalline HfO₂ with an oxide layer of 50% Ce and 50% Ga", "family": "dipole layers between amorphous silica and largely crystalline hafnia", "design": {"dopant": "Ce", "codopant": "Ga", "share": 50}, "added_cations_1e14_per_cm2": {"Ce": 3.63, "Ga": 3.63}, "method": "Learned potentials made this structure. NEP89 quenched the two films, and PET-MAD relaxed them, and then, with every mass set to 25 u, melted the middle of the stack at 5000 K, held it at 3200 K for 4.5 ps, cooled it to 1400 K in 9 ps and then to 100 K, and relaxed it. r²SCAN at 500 eV (PAW, Γ point, dipole correction) then relaxed it for up to 12 steps, towards 0.12 eV/Å. Atoms tagged 0 stayed where the potentials put them, and those tagged 2 moved as one body. The undoped stacks' and crystalline oxides' values were calculated beforehand in the DFT code, with the same PAW files. A threshold shift is the vacuum step of a blank, which is the same stack with a layer of HfO₂, less this stack's.", "check_against_measurements": "This method missed its check: for six elements, differences between mean shifts were 0.32 V off, where 0.25 was allowed and predicting no change gives 0.44. That supports a large change's direction, and not its size. The other quantities are unchecked. No measured shift was compared for Ce. No measured shift was compared for Ga.", "limits": "There is no silicon channel, gate metal or fixed charge, and the layer was put at the interface by hand. The potentials have no explicit long-range electrostatics. PET-MAD's energies favour large dipoles more than r²SCAN's do, so it probably exaggerates differences between layers. The slab's free faces can set its gap. The melt's height is fixed by an assumed volume for each oxide, which the added thickness mostly repeats.", "note": "This is one small glass. Its step scatters from glass to glass by 0.6 to 1.2 V, depending on the layer, so only the mean of many is a prediction. A state's shares are as the DFT code divides it among the atoms, and another division would give other shares.", "zero_of_the_shifts": "The blank only adds HfO₂ to HfO₂, which should shift nothing, yet its vacuum step lies 0.26 ± 0.05 V from that of the stack with no layer, for an unknown cause. So the zero of these shifts is unsure by about that much, and those from the blank were mostly more negative than the measured ones. This layer's mean shift is negative from the blank and positive from the stack with no layer, so the calculation doesn't show which way it moves a threshold.", "threshold_shift_of_all_cells_V": {"mean": -0.253, "standard_error": 0.059, "cells": 126, "mean_from_the_stack_with_no_layer": 0.024}, "r2SCAN": {"vacuum_step_hafnia_less_silica_eV": -1.433, "slab_gap_eV": 1.822, "highest_filled_state_shares": {"O": 0.95, "Si": 0.0, "Hf": 0.05, "Ce": 0.0, "Ga": 0.0}, "lowest_empty_state_shares": {"O": 0.03, "Si": 0.0, "Hf": 0.0, "Ce": 0.97, "Ga": 0.0}, "threshold_shift_V": 0.143, "largest_force_left_eV_per_angstrom": 0.119, "dopants": {"Ce": {"effective_coordination_number": 4.59, "oxygen_bond_angstrom": 2.197, "share_of_its_oxygens_on_Si": 0.59, "share_of_its_oxygens_on_Hf": 0.29}, "Ga": {"effective_coordination_number": 3.9, "oxygen_bond_angstrom": 1.838, "share_of_its_oxygens_on_Si": 0.5, "share_of_its_oxygens_on_Hf": 0.62}}, "Si_O_Si_bridges": 38, "oxygens_on_one_Si": 20, "O_O_bonds": 0}, "structure_from_the_learned_potentials": {"cell_angstrom": [10.5, 10.5, 29.0], "elements": "O Si O Si O O O Si Si Si Si O O O O O O O Si O O O O O O O O Si Si O O O Si Si Si Si O O O O O Si O Si Si O O Si O O O Si Si Si O O Si O O O O O O O O O O Si Si O O Si O O O Hf Hf O O O O Hf Hf O O Hf O O O Hf Hf O Hf O O O O O O Hf Hf Hf O Hf Hf O O O O O O O O O Hf Hf Hf O O O O Hf Hf O O O Hf O O Hf O Hf Hf O Hf O O O O Hf O O O O Ce O Ce O O O Ce O O O Ga O O Ga O O O Ga O Ce Ga O", "tags": "0001110010001000011100110010001011000011000011100001111111001111101111101221112211222212211111211122221112111111111222212222221111212121221222221111111111111111111111", "positions_angstrom": [[5.39, 8.342, 5.706], [2.246, 3.444, 5.79], [2.34, 6.485, 7.774], [3.619, 9.106, 10.611], [0.83, 5.204, 11.514], [10.348, 0.052, 15.317], [1.194, 2.421, 5.072], [0.856, 8.887, 6.288], [8.961, 4.109, 9.354], [4.861, 2.137, 6.404], [2.404, 6.354, 6.145], [0.125, 1.775, 7.397], [9.634, 9.511, 10.318], [1.341, 10.381, 5.851], [5.27, 7.155, 8.022], [6.27, 3.005, 6.416], [5.158, 4.375, 8.265], [3.527, 2.957, 10.117], [2.763, 1.499, 10.406], [3.478, 9.279, 12.2], [3.773, 2.955, 5.497], [7.704, 4.504, 8.3], [8.791, 5.64, 15.105], [2.634, 6.405, 16.244], [3.962, 6.274, 5.776], [1.108, 8.76, 7.886], [3.471, 0.119, 9.96], [6.443, 4.4, 7.269], [5.823, 9.786, 6.32], [7.312, 9.922, 5.731], [7.378, 0.31, 10.038], [1.628, 7.661, 5.55], [5.58, 4.586, 15.059], [7.352, 1.803, 10.605], [0.986, 2.712, 8.377], [5.941, 8.342, 8.877], [6.418, 5.698, 6.277], [5.719, 9.681, 7.948], [2.628, 1.57, 12.006], [8.935, 5.32, 10.42], [4.353, 1.982, 7.956], [0.433, 1.247, 5.894], [5.031, 0.62, 5.846], [8.786, 10.09, 6.284], [9.101, 6.364, 16.496], [5.099, 8.536, 10.234], [8.632, 7.93, 16.573], [1.553, 7.498, 8.788], [9.752, 8.802, 6.02], [9.444, 0.815, 5.432], [1.853, 4.984, 5.455], [1.38, 5.473, 15.918], [10.238, 6.2, 10.869], [5.343, 9.329, 15.823], [1.32, 2.224, 14.158], [7.214, 1.722, 12.217], [9.833, 9.037, 11.885], [5.99, 2.568, 10.107], [0.121, 3.906, 9.025], [8.699, 10.322, 7.899], [7.531, 8.307, 9.195], [1.211, 5.17, 14.363], [5.184, 6.074, 14.759], [0.292, 6.807, 9.466], [1.408, 1.724, 9.577], [2.088, 3.343, 7.389], [9.821, 7.406, 11.858], [8.362, 9.72, 9.358], [4.783, 3.03, 9.11], [8.582, 2.681, 10.034], [9.14, 2.586, 15.134], [5.295, 6.881, 6.42], [5.177, 0.12, 16.806], [7.746, 0.489, 23.924], [7.418, 9.239, 22.11], [4.467, 5.736, 19.909], [7.152, 0.714, 18.439], [8.565, 7.963, 19.313], [10.187, 0.494, 23.873], [4.889, 9.246, 21.914], [1.372, 3.984, 16.664], [0.449, 1.95, 15.853], [1.055, 3.989, 22.399], [2.495, 3.988, 23.925], [4.936, 7.494, 23.872], [8.892, 5.74, 23.499], [6.562, 4.135, 13.786], [7.746, 3.989, 23.928], [2.168, 2.239, 22.111], [9.942, 2.069, 19.791], [4.2, 1.754, 16.217], [6.281, 1.712, 14.805], [6.952, 4.118, 18.273], [0.821, 0.489, 20.208], [2.496, 0.488, 23.925], [6.316, 9.365, 18.661], [3.925, 1.078, 14.318], [5.53, 7.946, 16.736], [7.418, 2.241, 22.112], [3.64, 5.739, 23.5], [3.641, 9.238, 23.499], [6.305, 3.991, 22.4], [0.344, 9.526, 18.022], [6.935, 7.446, 18.339], [9.929, 9.153, 19.852], [2.168, 9.239, 22.111], [3.517, 0.48, 19.871], [3.598, 7.541, 20.262], [2.617, 5.761, 18.724], [5.795, 2.333, 18.056], [0.663, 3.727, 20.121], [6.067, 3.986, 20.175], [6.529, 9.486, 14.77], [6.699, 4.2, 16.236], [1.968, 3.859, 18.662], [1.054, 0.49, 22.4], [8.892, 2.24, 23.501], [10.187, 3.995, 23.869], [10.141, 2.246, 21.915], [8.187, 0.205, 16.846], [7.746, 7.489, 23.924], [1.056, 7.49, 22.397], [8.891, 9.239, 23.5], [2.496, 7.488, 23.923], [10.14, 9.249, 21.913], [10.139, 5.748, 21.914], [4.654, 9.258, 19.838], [8.732, 0.371, 19.69], [5.632, 5.732, 18.268], [2.025, 0.355, 18.406], [2.168, 5.738, 22.111], [4.629, 2.236, 19.825], [6.305, 7.49, 22.399], [3.229, 2.278, 18.157], [6.305, 0.489, 22.398], [6.034, 7.368, 20.202], [7.418, 5.739, 22.113], [10.187, 7.494, 23.87], [3.01, 9.038, 18.343], [3.641, 2.238, 23.501], [4.89, 2.245, 21.916], [4.936, 3.994, 23.872], [4.936, 0.491, 23.871], [4.889, 5.748, 21.915], [5.155, 2.402, 12.987], [4.345, 3.592, 15.394], [2.293, 10.328, 13.648], [3.899, 8.903, 15.115], [3.486, 3.9, 20.096], [0.198, 6.294, 16.73], [7.932, 0.506, 14.297], [2.293, 0.847, 16.372], [8.235, 5.721, 17.767], [6.014, 0.693, 20.275], [4.109, 7.143, 15.666], [8.681, 9.67, 12.819], [3.925, 4.027, 12.74], [2.175, 7.518, 19.027], [8.334, 2.732, 18.745], [0.831, 7.718, 20.208], [0.547, 1.958, 18.062], [8.085, 4.009, 14.882], [2.546, 8.082, 9.935], [1.839, 3.873, 12.781], [9.595, 9.515, 16.658], [0.752, 9.581, 12.453]]}, "structure_after_r2SCAN": {"cell_angstrom": [10.5, 10.5, 29.0], "elements": "O Si O Si O O O Si Si Si Si O O O O O O O Si O O O O O O O O Si Si O O O Si Si Si Si O O O O O Si O Si Si O O Si O O O Si Si Si O O Si O O O O O O O O O O Si Si O O Si O O O Hf Hf O O O O Hf Hf O O Hf O O O Hf Hf O Hf O O O O O O Hf Hf Hf O Hf Hf O O O O O O O O O Hf Hf Hf O O O O Hf Hf O O O Hf O O Hf O Hf Hf O Hf O O O O Hf O O O O Ce O Ce O O O Ce O O O Ga O O Ga O O O Ga O Ce Ga O", "tags": "0001110010001000011100110010001011000011000011100001111111001111101111101221112211222212211111211122221112111111111222212222221111212121221222221111111111111111111111", "positions_angstrom": [[5.39, 8.342, 5.706], [2.246, 3.444, 5.79], [2.34, 6.485, 7.774], [3.611, 9.127, 10.614], [0.775, 5.19, 11.568], [10.128, 0.128, 15.348], [1.194, 2.421, 5.072], [0.856, 8.887, 6.288], [8.964, 4.113, 9.348], [4.861, 2.137, 6.404], [2.404, 6.354, 6.145], [0.125, 1.775, 7.397], [9.632, 9.505, 10.304], [1.341, 10.381, 5.851], [5.27, 7.155, 8.022], [6.27, 3.005, 6.416], [5.158, 4.375, 8.265], [3.55, 2.956, 10.137], [2.75, 1.527, 10.434], [3.435, 9.315, 12.202], [3.773, 2.955, 5.497], [7.704, 4.504, 8.3], [8.609, 5.645, 15.126], [2.387, 6.625, 16.373], [3.962, 6.274, 5.776], [1.108, 8.76, 7.886], [3.479, 0.156, 9.992], [6.443, 4.4, 7.269], [5.823, 9.786, 6.32], [7.312, 9.922, 5.731], [7.383, 0.319, 10.042], [1.628, 7.661, 5.55], [5.339, 4.634, 15.036], [7.359, 1.816, 10.601], [0.986, 2.712, 8.377], [5.941, 8.342, 8.877], [6.418, 5.698, 6.277], [5.719, 9.681, 7.948], [2.575, 1.597, 12.03], [8.924, 5.318, 10.421], [4.353, 1.982, 7.956], [0.433, 1.247, 5.894], [5.031, 0.62, 5.846], [8.786, 10.09, 6.284], [8.884, 6.4, 16.504], [5.089, 8.558, 10.23], [8.442, 7.973, 16.534], [1.553, 7.498, 8.788], [9.752, 8.802, 6.02], [9.444, 0.815, 5.432], [1.853, 4.984, 5.455], [1.217, 5.581, 15.994], [10.221, 6.196, 10.879], [5.204, 9.403, 15.754], [1.159, 2.262, 14.183], [7.231, 1.768, 12.213], [9.778, 9.036, 11.875], [5.998, 2.562, 10.087], [0.121, 3.906, 9.025], [8.699, 10.322, 7.899], [7.527, 8.309, 9.2], [1.161, 5.329, 14.414], [4.862, 6.102, 14.742], [0.312, 6.786, 9.484], [1.41, 1.738, 9.583], [2.088, 3.343, 7.389], [9.793, 7.405, 11.859], [8.355, 9.723, 9.353], [4.786, 3.027, 9.107], [8.596, 2.688, 10.043], [8.984, 2.656, 15.169], [5.295, 6.881, 6.42], [5.044, 0.2, 16.731], [7.482, 0.538, 23.944], [7.154, 9.288, 22.13], [4.212, 5.777, 19.933], [6.912, 0.76, 18.441], [8.322, 8.047, 19.293], [9.923, 0.543, 23.893], [4.625, 9.294, 21.934], [1.235, 4.067, 16.68], [0.268, 2.013, 15.882], [0.792, 4.038, 22.419], [2.231, 4.037, 23.945], [4.672, 7.542, 23.892], [8.628, 5.788, 23.519], [6.361, 4.216, 13.787], [7.482, 4.038, 23.948], [1.905, 2.288, 22.131], [9.688, 2.128, 19.81], [3.974, 1.821, 16.286], [6.232, 1.804, 14.704], [6.7, 4.175, 18.277], [0.573, 0.546, 20.225], [2.232, 0.537, 23.945], [6.037, 9.42, 18.674], [3.804, 1.166, 14.36], [5.393, 8.02, 16.671], [7.154, 2.289, 22.132], [3.376, 5.787, 23.52], [3.377, 9.286, 23.519], [6.042, 4.039, 22.42], [0.118, 9.595, 18.04], [6.685, 7.507, 18.353], [9.692, 9.21, 19.868], [1.904, 9.288, 22.131], [3.276, 0.529, 19.904], [3.349, 7.586, 20.272], [2.358, 5.789, 18.774], [5.552, 2.39, 18.042], [0.406, 3.777, 20.157], [5.808, 4.034, 20.182], [6.37, 9.564, 14.681], [6.45, 4.276, 16.234], [1.723, 3.892, 18.709], [0.791, 0.538, 22.42], [8.628, 2.288, 23.521], [9.923, 4.043, 23.889], [9.877, 2.295, 21.935], [7.956, 0.216, 16.867], [7.483, 7.538, 23.944], [0.792, 7.538, 22.417], [8.627, 9.288, 23.52], [2.232, 7.536, 23.943], [9.876, 9.297, 21.933], [9.875, 5.797, 21.934], [4.398, 9.302, 19.867], [8.492, 0.425, 19.686], [5.376, 5.794, 18.28], [1.795, 0.403, 18.445], [1.904, 5.787, 22.13], [4.399, 2.291, 19.85], [6.041, 7.538, 22.419], [2.997, 2.313, 18.202], [6.041, 0.537, 22.418], [5.791, 7.419, 20.218], [7.154, 5.787, 22.133], [9.923, 7.543, 23.89], [2.782, 9.094, 18.358], [3.377, 2.287, 23.521], [4.627, 2.294, 21.936], [4.672, 4.042, 23.892], [4.673, 0.54, 23.891], [4.625, 5.797, 21.935], [5.106, 2.378, 12.962], [4.125, 3.628, 15.419], [2.23, 10.36, 13.655], [3.74, 8.98, 15.092], [3.232, 3.935, 20.136], [-0.026, 6.313, 16.792], [7.874, 0.507, 14.262], [2.087, 0.894, 16.399], [7.986, 5.782, 17.766], [5.782, 0.756, 20.286], [3.908, 7.227, 15.717], [8.592, 9.649, 12.774], [3.887, 4.023, 12.759], [1.934, 7.562, 19.021], [8.085, 2.807, 18.772], [0.594, 7.784, 20.21], [0.32, 2.046, 18.083], [7.858, 4.028, 14.905], [2.538, 8.106, 9.933], [1.799, 3.93, 12.91], [9.38, 9.557, 16.675], [0.666, 9.62, 12.473]]}, "run_times": ["melt and quench of 2 cells with the learned potential PET-MAD, 64 runs (166 atoms): 2,570 to 5,156 s each on 4 vCPUs (AMD EPYC, Intel Xeon).", "r²SCAN relaxation, 128 runs (166 atoms): 388 to 4,850 s each on 16 vCPUs (AMD EPYC, Intel Xeon).", "HSE06 single point, 4 runs (166 atoms): 879 to 1,239 s each on 16 vCPUs (AMD EPYC, Intel Xeon)."]}